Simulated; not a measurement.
{"defect": "a vacancy of O", "place": "3.5 Å from the electrode's outer plane at interface 1, in the amorphous HfO₂", "stack": "amorphous HfO₂ between Pt(111) electrodes", "series": ["A vacancy of O, in a stack of amorphous HfO₂ between Pt(111) electrodes, by its depth"], "model": "The clean cell has 213 atoms and an area of 101 Å², with sides of 10.0 and 10.0 Å. It repeats the electrode and the oxide with no vacuum, so it's a shorted capacitor with two interfaces, whose outer planes of metal are 19.1 Å apart. The electrode is 5 atomic planes of fcc Pt(111). It has r²SCAN's lattice. The oxide has its exact formula, with no further oxygen for the electrode. So thin a glass lies partly in layers along the electrodes. The learned potential PET-MAD melted the oxide and cooled it over 19 ps to its bulk's density, with springs that kept the electrode whole and the layers from mixing. r²SCAN took the lowest of 3 such stacks, tried 28 local disturbances on it (none of the last round lowered it by over 0.06 eV), and relaxed its atoms and period. It is one model, and a real interface has many structures. A barrier comes from a straight line through the oxide's inner potentials, extended towards the metal, though in a glass they can bend. ", "method": "Plane-wave PAW DFT, with waves that fade out about a cutoff of 510 eV and end at 561, a shifted 2×2×1 k-mesh and 0.2 eV of Gaussian smearing, extrapolated to none. The meta-GGA r²SCAN relaxed all the atoms. The screened hybrid HSE06, the meta-GGA LAK and the GGA PBEsol are single points on its structures. Each functional's last run had a search for lower electronic states, and a free spin unless a note says otherwise. A hybrid gives the oxide the widest gap of these, and is the least suited to the metal. The learned potential PET-MAD relaxed 15 starts at this site. r²SCAN relaxed 1 of the resulting forms. Before r²SCAN's lowest form was chosen, another learned potential relaxed 64 distortions of the best so far, which gave no new form to try. The lattice is the clean stack's. Every formation energy includes r²SCAN's step to a 4×4×1 mesh, which is −0.03 eV. The oxide's band edges are its bulk's in the same functional, lined up by the potential at its inner atoms. A glass's lie in the tails of its bands. The cell is neutral, so any charge on the defect comes from the electrodes, whose Fermi level sets it. Every value is for this cell's 9.9 × 10¹³ defects per cm², with no correction to a lone defect. Inside the oxide that density favours smaller charges, lowers a positive defect's levels and raises a negative one's. No value has vibrations or temperature.", "known_errors": "Against 10 measured barriers for electrons, in stacks with stoichiometric interfaces, HSE06 was 1.34 eV off on average (42% of their size), mostly too low. That failed our check, as it did no better between like cases than predicting no change. Against 8 measured barriers for electrons, in stacks with oxidised interfaces, HSE06 was 0.80 eV off on average (25% of their size), mostly too low. That failed our check, as it did no better between like cases than predicting no change. A defect's shift of the barrier had the measured sign in 9 of 9 cases in HSE06, as a median over sites, though 7 of those medians were under 0.1 eV. No formation energy or size of a shift was checked. Where this model's barriers differ from a real gate's, a defect inside the oxide can take another charge there, and its energy differs by about its charge times that. In r²SCAN, doubling the cell's area (at one k-point) lowered the formation energies of charged defects inside the oxide by 0.07 to 0.21 eV in HfO₂ (four cases, averaging 3.5% of their mean size) and by 0.4 to 0.5 eV in SiO₂ (three, 23%). It moved two in amorphous Al₂O₃ by −0.1 and +0.7 eV, the second of which had rebuilt the small cell's glass, and two at an interface by up to 0.06 eV. A harder search, from other random starts, agreed within 0.02 eV in 22 of 23 sampled cases, and lowered one O vacancy in a glass by 1.4 eV (23%). Both used only PET-MAD. Further starts from another learned potential lowered 5 of 50 cases by over 0.1 eV, by a median of 0.4 eV (19%) and up to 4.8, and the method says whether this case had those. No search annealed, so a lower form can still be missed, above all in a glass.", "notes": ["In r²SCAN O99 has left its site, 2.0 Å from the electrode's outer plane at interface 1, for a place 1.7 Å away and 2.8 Å from the electrode's outer plane at interface 1. So the values are of the defect together with that rearrangement.", "With a free spin HSE06 makes a false magnet of this electrode (0.46 μB on its average atom), so its values here have no spin.", "With a free spin LAK makes a false magnet of this electrode (0.43 μB on its average atom), so its values here have no spin."], "conventions": "A formation energy exchanges atoms with O₂ molecules. Edges and peaks count from the Fermi level, and the near atoms' places from the defect, with z rising through the oxide from interface 1 to 2. The barrier runs from the Fermi level to the oxide's conduction edge. The bands' shift fades towards a far electrode because the two are shorted. The barrier's shift follows that of the bands back to the nearer interface, and a positive one raises the electrode's effective work function. A peak is one in the density of Kohn–Sham states on the oxide's atoms near the defect, between −5 and +2.8 eV, and isn't a charge transition level. An orbital of both spins that lay wholly on those atoms would count as two states. The energy of moving this site's O atom elsewhere is the vacancy's formation energy plus that of the O in its new place, in a separate cell with r²SCAN's structure, so the two don't interact. A negative scavenging energy means that the electrode's interior would take it.", "the_site_in_the_clean_stack_in_r²SCAN": [{"atom": "O98", "bonds_angstrom": ["Hf 2.02", "Hf 2.11", "Hf 2.19"], "bader_charge": -1.34}], "formation_energy_eV": {"HSE06": 1.35, "LAK": 1.37, "r²SCAN": 1.61, "PBEsol": 1.75}, "scavenging_energies_eV": {"between the electrode's inner atoms": {"HSE06": 2.3, "LAK": 2.33, "r²SCAN": 2.63, "PBEsol": 2.88}}, "electron_barrier_of_the_clean_interface_eV": {"HSE06": 3.23, "LAK": 2.77, "r²SCAN": 2.7, "PBEsol": 2.36}, "shift_of_that_barrier_eV": {"HSE06": -0.47, "LAK": -0.45, "r²SCAN": -0.43, "PBEsol": -0.38}, "agreement_of_the_functionals": {"formation_energy": "the same sign in all, with a spread of 0.40 eV, or 26% of its mean size", "shift_of_the_barrier": "the same sign in all, with a spread of 0.09 eV, or 21% of its mean size"}, "relaxed_structure": {"r²SCAN": {"bonds_angstrom": {"Hf96": {"O99": 1.98, "O159": 2.03, "O150": 2.11, "O174": 2.13, "O110": 2.23, "Pt64": 2.66}, "Hf143": {"O158": 1.98, "O139": 2.0, "O128": 2.09, "O174": 2.11, "O110": 2.14, "O144": 2.48}, "Hf180": {"O99": 1.95, "O148": 1.99, "O209": 2.02, "O113": 2.11, "O86": 2.19}}, "distances_across_the_vacancy_angstrom": {"Hf96–Hf143": {"now": 3.18, "clean": 3.23}, "Hf96–Hf180": {"now": 3.83, "clean": 3.46}, "Hf143–Hf180": {"now": 4.54, "clean": 4.09}}, "new_bonds_between_host_atoms_angstrom": {"Hf96–O110": 2.23, "Hf143–O144": 2.48}, "broken_bonds_angstrom": {"Pt61–O99": 3.08, "Pt65–O159": 3.03, "O76–Hf143": 2.84, "O99–Hf168": 4.29, "O110–Hf195": 3.65, "O110–Hf204": 3.15}, "largest_move_of_a_host_atom_angstrom": {"within 5 Å": 1.7, "beyond": 0.43}, "near_atoms_angstrom": {"O99": [-0.09, 0.5, -0.72], "Hf96": [1.76, -0.18, -0.92], "O110": [1.47, -0.5, 1.28], "Hf143": [0.12, -2.13, 0.98], "Hf180": [-1.43, 1.88, -0.46], "O139": [-1.76, -1.49, 0.73], "O174": [1.54, -2.28, -0.57], "O148": [-2.2, 1.38, 1.31], "O159": [2.86, 1.51, -0.72], "O113": [-0.28, 3.33, 0.56], "O158": [-0.04, -1.92, 2.95], "O76": [-1.16, -3.08, -1.36], "O209": [-3.1, 1.28, -1.42], "O150": [3.62, -0.79, -0.1], "Pt75": [-0.66, -0.83, -3.59], "Hf193": [-3.01, -2.3, -0.77], "Hf95": [-3.4, -0.36, 1.82], "Pt64": [2.03, -0.24, -3.56], "O128": [-0.36, -4.16, 1.04], "O144": [1.93, -3.54, 1.92], "O86": [-2.26, 3.77, -1.18]}}}, "electrons": {"HSE06": {"oxide_edges_nearest_the_defect_in_the_clean_stack_eV": {"valence": -2.31, "conduction": 3.25}, "those_edges_as_the_layer_of_defects_shifts_them_eV": {"valence": -2.57, "conduction": 2.98}, "peaks_that_it_adds_in_that_gap": "none found", "bader_electrons_gained_by_the_electrode": 0.82, "bader_charges": {"Hf96": 2.62, "Hf143": 2.74, "Hf180": 2.69}, "their_changes_from_the_clean_stack": {"Hf96": 0.03, "Hf143": -0.03, "Hf180": -0.06}, "shift_of_the_oxide's_bands_eV_by_distance_from_that_interface": {"4 Å": -0.24, "8 Å": -0.33, "10 Å": -0.26, "13 Å": -0.23, "15 Å": -0.13}}, "LAK": {"oxide_edges_nearest_the_defect_in_the_clean_stack_eV": {"valence": -1.8, "conduction": 2.78}, "those_edges_as_the_layer_of_defects_shifts_them_eV": {"valence": -2.04, "conduction": 2.55}, "peaks_that_it_adds_in_that_gap": "none found", "bader_electrons_gained_by_the_electrode": 0.85, "bader_charges": {"Hf96": 2.63, "Hf143": 2.74, "Hf180": 2.69}, "their_changes_from_the_clean_stack": {"Hf96": 0.03, "Hf143": -0.03, "Hf180": -0.06}, "shift_of_the_oxide's_bands_eV_by_distance_from_that_interface": {"4 Å": -0.22, "8 Å": -0.31, "10 Å": -0.23, "13 Å": -0.22, "15 Å": -0.12}}, "r²SCAN": {"oxide_edges_nearest_the_defect_in_the_clean_stack_eV": {"valence": -1.73, "conduction": 2.72}, "those_edges_as_the_layer_of_defects_shifts_them_eV": {"valence": -1.96, "conduction": 2.49}, "peaks_that_it_adds_in_that_gap": "none found", "bader_electrons_gained_by_the_electrode": 0.81, "bader_charges": {"Hf96": 2.58, "Hf143": 2.69, "Hf180": 2.65}, "their_changes_from_the_clean_stack": {"Hf96": 0.03, "Hf143": -0.03, "Hf180": -0.06}, "spin_on_the_near_atoms_muB": 0.0, "shift_of_the_oxide's_bands_eV_by_distance_from_that_interface": {"4 Å": -0.21, "8 Å": -0.3, "10 Å": -0.22, "13 Å": -0.21, "15 Å": -0.11}}, "PBEsol": {"oxide_edges_nearest_the_defect_in_the_clean_stack_eV": {"valence": -1.51, "conduction": 2.38}, "those_edges_as_the_layer_of_defects_shifts_them_eV": {"valence": -1.72, "conduction": 2.17}, "peaks_that_it_adds_in_that_gap": "none found", "bader_electrons_gained_by_the_electrode": 0.75, "bader_charges": {"Hf96": 2.46, "Hf143": 2.58, "Hf180": 2.53}, "their_changes_from_the_clean_stack": {"Hf96": 0.03, "Hf143": -0.03, "Hf180": -0.06}, "spin_on_the_near_atoms_muB": 0.0, "shift_of_the_oxide's_bands_eV_by_distance_from_that_interface": {"4 Å": -0.19, "8 Å": -0.27, "10 Å": -0.2, "13 Å": -0.19, "15 Å": -0.1}}}, "run_times": ["search of the defect's forms with the learned potential PET-MAD, 3 runs (212 to 214 atoms): 361 to 392 s each on 16 vCPUs (AMD EPYC).", "relaxation with r²SCAN, 16 runs (212 to 214 atoms): 173 to 722 s each on 16 vCPUs (AMD EPYC, Intel Xeon).", "single point with r²SCAN, 8 runs (212 to 214 atoms): 204 to 909 s each on 32 vCPUs (AMD EPYC, Intel Xeon).", "relaxations with a learned potential, and not DFT, 3 runs (212 to 214 atoms): 4 to 12 s each on one shared H100.", "single point with HSE06, 5 runs (212 to 214 atoms): 69 to 437 s each on one H200.", "single point with LAK (213 atoms): 2,250 s on 32 vCPUs (AMD EPYC).", "single point with LAK, 4 runs (212 to 214 atoms): 484 to 1,148 s each on 16 vCPUs (AMD EPYC, Intel Xeon).", "single point with PBEsol, 4 runs (212 to 214 atoms): 351 to 529 s each on 32 vCPUs (AMD EPYC, Intel Xeon).", "survey of an interstitial's places with the learned potential PET-MAD, 2 runs (214 atoms): 116 to 196 s each on 16 vCPUs (AMD EPYC)."]}